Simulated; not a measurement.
{"formula": "Cs8Au4HCl3", "space_group": "R-3m", "property": "relaxed structure and formation energy", "method": {"name": "r²SCAN+rVV10", "program": "our DFT code"}, "notes": ["A learned potential took the relaxation's first steps, and DFT finished it. No distortion of lower symmetry was looked for, except any that an order of spins or orbitals brings, so the crystal may be unstable against one.", "The values with spin–orbit coupling rest on a further run, with no atom moved. All the others leave it out. In our tests on six compounds, our DFT code and VASP differed by 0.01 eV per atom on average in the coupling's effect on the formation energy.", "The hull is built from a list of measured and predicted phases of these elements, in the same method. Most of those were relaxed by a learned potential and then loosely by DFT, which in a few left the potential's cell as it was.", "In our tests the cohesive energies of 22 transition metals missed by 0.4 eV per atom on average, and a compound carries its elements' errors in proportion.", "A label such as Cs1 counts that element's sites, in the structure's order.", "The formation energy is relative to bcc Cs, fcc Au, H₂ molecules and Cl₂ molecules.", "Our list of phases has no other structure of this formula, so none was compared.", "In our tests on compounds of Rh, Ir, Pd, Pt or Au with oxygen or a halogen, the gap in r²SCAN+rVV10 was typically 30 to 50% narrower than HSE06's, which may itself be too wide."], "caution": "Some of these results are doubtful; see the notes after them.", "structure": {"cell": {"a": 9.798, "c": 24.52}, "sites": [["Cs", "6c", 0, 0, 0.2464], ["Cs", "18h", 0.1621, 0.8379, 0.5773], ["Au", "3a", 0, 0, 0], ["Au", "9e", 0.5, 0, 0], ["H", "3b", 0, 0, 0.5], ["Cl", "9d", 0.5, 0, 0.5]], "relaxed_in": "r²SCAN+rVV10", "before_relaxation": {"source": "a calculated one from the Alexandria database", "space_group": "R-3m", "cell": {"a": 10.106, "c": 25.164}, "sites": [["Cs", "6c", 0, 0, 0.2456], ["Cs", "18h", 0.163, 0.837, 0.577], ["Au", "3a", 0, 0, 0], ["Au", "9e", 0.5, 0, 0], ["H", "3b", 0, 0, 0.5], ["Cl", "9d", 0.5, 0, 0.5]]}}, "values": {"formation_energy_eV_per_atom": -0.997, "energy_above_hull_meV_per_atom": 79, "cohesive_energy_eV_per_atom": 2.73, "band_gap_eV": 2.46, "density_g_per_cm3": 4.79, "volume_Å3_per_atom": 42.47, "magnetic_order": "none", "formation_energy_with_spin_orbit_eV_per_atom": -0.965, "band_gap_with_spin_orbit_eV": 2.39, "dimensions_of_bonding": 3, "is_polar": false, "nearest_neighbours_Å": {"Cs–H": 3.34, "Cs–Cl": 3.44, "Cs–Au": 3.54}, "neighbours": {"Cs1": "3 Cl at 3.44 Å and 3 Au at 3.54 Å", "Cs2": "1 H at 3.34 Å, 2 Cl at 3.44 Å and 3 Au (2 at 3.55 and 1 at 3.64 Å)", "Au1": "6 Cs at 3.64 Å [octahedron]", "Au2": "6 Cs (2 at 3.54 and 4 at 3.55 Å) [octahedron, angles 84 to 96°]", "H": "6 Cs at 3.34 Å [HCs₆ octahedron]", "Cl": "6 Cs at 3.44 Å [ClCs₆ octahedron, angles 86 to 94°]"}, "lowest_mixture_of_other_formulas": [{"formula": "CsAu", "space_group": "Cmcm", "share_of_atoms": 0.5, "formation_energy_eV_per_atom": -0.321, "structure_is_from": "Alexandria"}, {"formula": "CsCl", "space_group": "Pm-3m", "share_of_atoms": 0.375, "formation_energy_eV_per_atom": -2.341, "structure_is_from": "the Materials Project"}, {"formula": "CsH", "space_group": "Pm-3m", "share_of_atoms": 0.125, "formation_energy_eV_per_atom": -0.3, "structure_is_from": "the Materials Project"}], "energy_above_that_mixture_meV_per_atom": 79}, "notes_on_the_results": {"notes": ["The CsAu in the mixture lies 4 meV per atom below a measured form, which is in space group Pm-3m (COD 1517937).", "The CsH in the mixture lies 7 meV per atom below a measured form, which is in space group Fm-3m (COD 9008622).", "No moments survive from a start with parallel spins.", "Whether the band gap is direct is left open, since the calculated cell is nearly 4 copies of a smaller one, whose bands it folds together."], "on_the_method": {"known_error": "On compounds with a large volume per atom in our tests, it missed measured formation enthalpies by 0.06 eV per atom and volumes by 1.7% on average. Its competing phases and elements may have used any of our builds. Put on one zero, their energies agreed within 0.13 meV per atom in nine of ten, but about one magnetic run in fifty ended in another state."}}, "run_times": {"relaxation_and_ground_state": ["The learned potential PET-MAD, first guess at the structure, which DFT may not use (16 atoms): 15 s on 4 vCPUs (AMD EPYC).", "Our DFT code, r²SCAN+rVV10 single point, 2 runs (16 atoms): 14 s (2×2×2 k-mesh) and 17 s (16 k-points, spin-polarised) on 4 vCPUs (Intel Xeon).", "Our DFT code, r²SCAN+rVV10 relaxation, 2 runs (16 atoms): 10 s (4×4×4 k-mesh, 2 steps) and 14 s (16 k-points, 6 steps) on 16 vCPUs (Intel Xeon).", "Our DFT code, r²SCAN+rVV10 single point with band energies (16 atoms, 16 k-points, bands at 26 k-points): 10 s on 16 vCPUs (Intel Xeon).", "Our DFT code, r²SCAN+rVV10 single point with band energies (16 atoms, 16 k-points, bands at 6 k-points): 19 s on 4 vCPUs (Intel Xeon).", "Our DFT code, r²SCAN+rVV10+SOC single point with band energies (16 atoms, 2×2×2 k-mesh, bands at 7 k-points): 16 s on 16 vCPUs (Intel Xeon).", "Together these used 18 vCPU-minutes."]}}